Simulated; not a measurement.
{"what": "The least recoil energy that knocks GeH off a surface, as in sputtering and in the ion step of plasma atomic layer etching", "surface": "Ge(111), with one H on each top Ge atom", "kick": "It's given to the group GeH, led by its Ge, along the outward normal.", "series": "Other records change the material, its ending, the modifier, its coverage, the kicked atoms or the angle.", "method": "Born–Oppenheimer molecular dynamics in plane-wave PAW DFT, with r²SCAN in VASP, a cutoff of 400 eV and no dipole correction. It has a shifted 2×2 mesh, Gaussian smearing of 0.08 eV, whose free energy it follows, and the PAW files Ge and H.", "search": "The kicked atoms are given one common velocity, and the rest start still, at 0 K. Velocity Verlet moves them on VASP's forces, with no thermostat and a time step that keeps each move under about 0.1 Å. As bonds stretch, the electrons are solved again from spin-polarised starts, and a lower state is taken. A trial near the threshold then goes back to about where that state became the lower. The energy that it still gains is added to the outward motion of the kicked atoms and their ligands. A trial ends once the leading atom has turned back, or has come clear, with whatever it carries, by 2.5 Å more than the covalent radii's sum and at least 4 Å, or by 0.8 Å less once it's over the whole slab and pulled by under 0.2 eV/Å. One that does neither in 1.6 ps or 700 steps, or that nears the slab's next image, counts as not leaving. One that is clear counts as leaving if it has energy to spare. That is its kinetic energy along the normal, less the binding that remains and the numerical drift of the total energy, of which a hot molecule, or one with atoms that weren't kicked, is charged only its rise's share. The binding comes from the slab and the fragment calculated apart, each neutral and as it stands. Kicks are tried until one that takes it off and one that doesn't lie within 6%. That assumes that a stronger kick never does less, which can fail where the atom runs into others or can take them with it. Where that seemed likely, a weaker kick was tried too.", "limits": "This is one site and one direction, and counts only the first flight. What leaves is taken to be neutral, and the electrons stay in their lowest state that was found. Their total spin is free to change, which a real flight may be too quick for, and would then cost more. There are no vibrations, which would spread the threshold, and no spin–orbit coupling, which would lower it for a heavy open-shell atom. It isn't the ion energy at which sputtering begins, since an ion passes on only part of its energy, and that has to be turned outwards.", "check_against_measurements": "Three thresholds in r²SCAN were checked against electron-beam damage. A threshold's largest part is the energy to free an atom, which was checked by 24 elements' cohesive energies, without zero-point or spin–orbit terms. In r²SCAN those are a mean of 0.36 eV (6%) off, and the differences between elements 0.51 eV (25%), of which 94% have the right sign. The three thresholds meet the marks that were set beforehand, but those differences miss theirs, of 20%, so a comparison between elemental solids is rough. Ge's own cohesive energy is 3.89 eV, 0.8% over its sublimation enthalpy at 298 K (CODATA, 1989). Its bonds to other elements weren't checked.", "slab": "Ge₅₄H₁₈, over 125 Å². The slab was cut from the bulk crystal, with 3 bilayers and an H-capped back. The lowest bilayer and its H are held. Its lattice is r²SCAN+rVV10's, from our DFT code. Its free atoms were relaxed in r²SCAN in VASP, to a largest force of 0.03 eV/Å.", "threshold_in_r²SCAN": {"eV": 7.03, "between_eV": [6.838, 7.214], "found": "as the middle of those two kicks, to within 2.7%", "the_Ge_leaves_just_above_it_as": "GeH", "ratio_to_the_frozen_removal_energy": 1.25}, "the_kicked_atoms": {"about": "In r²SCAN, before the kick. Bonds are judged by distance, up to 1.25 times the covalent radii's sum, but none is counted between a compound's cations, and only one for an H on a non-metal. Bader's charges scatter by about 0.1 e between like atoms, and divide a bond between the host's own atoms unreliably.", "kicked_mass_Da": 73.6, "depth_of_the_Ge_under_the_highest_atom_Å": 1.55, "bonds_to_the_rest_Å": {"Ge–Ge": [2.44, 2.44, 2.44]}, "bonds_within_the_group_Å": {"Ge–H": [1.55]}, "Bader_charges_e": {"the_kicked_Ge": 0.28, "the_whole_group": 0.0, "mean_of_the_atoms_that_hold_it": {"Ge": 0.0}}, "the_slab's_gap_on_these_k_points_eV": 1.52}, "frozen_removal_energy": {"about": "The energy to take the kicked atoms far away with every atom frozen, theirs and the slab's, as single points on the r²SCAN structure. The slab and the free atoms are each neutral, and each the lowest that a few starting spins led to. The other methods start from r²SCAN's electronic states, and only rVV10 has long-range dispersion. Nothing relaxes, so it's more than a desorption energy.", "eV": {"r²SCAN": 5.63, "r²SCAN+rVV10": 5.8, "PBEsol": 5.56, "RPBE": 4.57, "HSE06": 5.77}, "the_methods": "agree that it costs energy", "spread_eV": 1.24, "spread_%_of_r²SCAN's": 22.0, "moments_in_r²SCAN_μB": {"free GeH": 1, "the slab that is left": 0.0}, "note": "A level of the slab's is partly filled, by the smearing or at only some k-points, so its moment isn't an isolated vacancy's."}, "trials_in_r²SCAN": [{"kick_eV": 6.838, "outcome": "the Ge turned back", "after_fs": 285, "steps_calculated": 247, "highest_rise_of_the_group's_centre_Å": 2.96, "gained_by_changes_of_spin_state_eV": 0.03, "drift_of_the_total_energy_%_of_the_kick": -0.5}, {"kick_eV": 7.214, "outcome": "GeH leaves", "after_fs": 178, "steps_calculated": 124, "highest_rise_of_the_group's_centre_Å": 3.63, "kinetic_energy_along_the_normal_eV": 0.54, "binding_that_remains_eV": 0.14, "spare_eV": 0.41, "gained_by_changes_of_spin_state_eV": 0.04, "drift_of_the_total_energy_%_of_the_kick": -0.1}, {"kick_eV": 8.182, "outcome": "GeH leaves", "after_fs": 129, "steps_calculated": 96, "highest_rise_of_the_group's_centre_Å": 3.62, "kinetic_energy_along_the_normal_eV": 1.62, "binding_that_remains_eV": 0.15, "spare_eV": 1.46, "gained_by_changes_of_spin_state_eV": 0.02, "drift_of_the_total_energy_%_of_the_kick": 0.1}], "the_slowest_flight_that_left": {"about": "In r²SCAN, after the kick of 7.214 eV. The rise, the kinetic energy and the pull are along the normal, for the centre of mass of the kicked atoms with any ligands that hung on them, less any that have broken away. Their moment is that within the PAW spheres, which hold only part of it.", "columns": ["fs", "rise_Å", "kinetic_energy_eV", "the_cell's_potential_energy_eV", "pull_back_eV_per_Å", "moment_μB"], "rows": [[13.56, 0.58, 6.23, 0.97, 3.19, 0.0], [26.65, 1.06, 4.36, 2.69, 4.18, 0.0], [42.05, 1.52, 2.56, 4.22, 3.31, 0.0], [63.59, 2.01, 1.56, 4.78, 1.57, 0.17], [92.33, 2.51, 0.84, 5.41, 1.0, 0.22], [129.98, 3.02, 0.69, 6.02, 0.07, 0.34], [167.96, 3.51, 0.57, 6.28, 0.26, 0.35]], "hardest_pull_eV_per_Å": 4.18, "at_a_rise_of_Å": 1.06, "as_GeH_comes_clear": {"angle_from_the_normal_deg": 4, "kinetic_energy_of_its_sideways_motion_eV": 0.0, "kinetic_energy_of_its_rotation_and_vibration_eV": 0.19, "kinetic_energy_of_the_slab_eV": 0.19, "largest_move_of_an_atom_of_the_slab_Å": 0.56}}, "tests_of_the_method": {"The frozen removal energy in r²SCAN on a Γ-centred 3×3 mesh": {"eV": 5.58, "difference_eV": -0.04, "difference_%": -0.8}}, "structure": {"about": "In Å, with atoms counted from 0.", "cell": [[12.0, 0.0, 0.0], [-6.0, 10.392, 0.0], [0.0, 0.0, 24.4]], "symbols": ["Ge", "Ge", "Ge", "Ge", "Ge", "Ge", "Ge", "Ge", "Ge", "Ge", "Ge", "Ge", "Ge", "Ge", "Ge", "Ge", "Ge", "Ge", "Ge", "Ge", "Ge", "Ge", "Ge", "Ge", "Ge", "Ge", "Ge", "Ge", "Ge", "Ge", "Ge", "Ge", "Ge", "Ge", "Ge", "Ge", "Ge", "Ge", "Ge", "Ge", "Ge", "Ge", "Ge", "Ge", "Ge", "Ge", "Ge", "Ge", "Ge", "Ge", "Ge", "Ge", "Ge", "Ge", "H", "H", "H", "H", "H", "H", "H", "H", "H", "H", "H", "H", "H", "H", "H", "H", "H", "H"], "positions": [[4.0, 0.0, 3.541], [2.0, 3.464, 3.541], [0.0, 6.928, 3.541], [8.0, 0.0, 3.541], [6.0, 3.464, 3.541], [4.0, 6.928, 3.541], [0.0, 0.0, 3.541], [-2.0, 3.464, 3.541], [-4.0, 6.928, 3.541], [0.0, 9.237, 4.358], [4.0, 2.309, 4.358], [2.0, 5.773, 4.358], [4.0, 9.237, 4.358], [8.0, 2.309, 4.358], [6.0, 5.773, 4.358], [-4.0, 9.237, 4.358], [0.0, 2.309, 4.358], [-2.0, 5.773, 4.358], [-0.002, 9.237, 6.801], [3.999, 2.308, 6.802], [1.999, 5.772, 6.802], [3.998, 9.238, 6.802], [7.999, 2.308, 6.802], [5.998, 5.774, 6.801], [-4.002, 9.236, 6.802], [-0.001, 2.31, 6.802], [-2.001, 5.773, 6.802], [1.999, 8.082, 7.628], [6.0, 1.153, 7.629], [3.999, 4.617, 7.628], [5.996, 8.082, 7.628], [9.999, 1.155, 7.628], [7.998, 4.618, 7.628], [-2.001, 8.083, 7.628], [1.998, 1.154, 7.628], [-0.002, 4.619, 7.629], [2.0, 8.082, 10.076], [6.0, 1.153, 10.077], [4.0, 4.617, 10.077], [5.999, 8.081, 10.076], [10.0, 1.154, 10.077], [7.999, 4.618, 10.076], [-2.0, 8.082, 10.077], [2.0, 1.154, 10.077], [0.0, 4.618, 10.077], [4.0, 6.927, 10.864], [2.002, 10.391, 10.864], [6.001, 3.463, 10.864], [-4.0, 6.927, 10.864], [-5.999, 10.39, 10.864], [-2.0, 3.464, 10.864], [0.001, 6.927, 10.863], [-2.0, 10.391, 10.865], [2.001, 3.463, 10.864], [4.0, 0.0, 2.0], [2.0, 3.464, 2.0], [0.0, 6.928, 2.0], [8.0, 0.0, 2.0], [6.0, 3.464, 2.0], [4.0, 6.928, 2.0], [0.0, 0.0, 2.0], [-2.0, 3.464, 2.0], [-4.0, 6.928, 2.0], [4.004, 6.925, 12.414], [2.005, 10.387, 12.414], [6.006, 3.461, 12.414], [-3.996, 6.924, 12.414], [0.006, -0.004, 12.414], [-1.995, 3.462, 12.414], [0.007, 6.926, 12.414], [-1.995, 10.39, 12.415], [2.005, 3.46, 12.414]], "held_atoms": [0, 1, 2, 3, 4, 5, 6, 7, 8, 9, 10, 11, 12, 13, 14, 15, 16, 17, 54, 55, 56, 57, 58, 59, 60, 61, 62], "kicked_atoms": [45, 63], "direction_of_the_kick": [0, 0, 1], "moves_of_over_0.2_Å_by_the_end_of_the_trial_at_7.214_eV": {"Ge 27": [0.07, -0.04, 0.26], "Ge 29": [0.0, 0.07, 0.36], "Ge 30": [-0.05, -0.03, 0.35], "Ge 36": [0.29, -0.16, 0.29], "Ge 38": [-0.03, 0.44, 0.36], "Ge 39": [-0.39, -0.18, 0.33], "Ge 45": [0.05, -0.06, 3.64], "H 63": [0.62, 1.24, 2.86]}}, "run_times": ["r²SCAN relaxation in VASP (72 atoms): 504 s on 32 vCPUs (AMD EPYC).", "single point in VASP (r²SCAN), 6 runs (70 to 72 atoms): 81 to 832 s each on 32 vCPUs (AMD EPYC, Intel Xeon).", "single points of a free atom or molecule in VASP, in several spin states (r²SCAN), 3 runs (2 atoms): 45 to 77 s each on 16 vCPUs (AMD EPYC, Intel Xeon).", "a leg of a r²SCAN trajectory in VASP, 9 runs (72 atoms): 2,527 to 4,996 s each on 32 vCPUs (AMD EPYC, Intel Xeon).", "single points in VASP (r²SCAN, r²SCAN+rVV10, PBEsol, RPBE), 2 runs (70 to 72 atoms): 116 to 136 s each on 32 vCPUs (AMD EPYC).", "single points of a free atom or molecule in VASP, in several spin states (r²SCAN, r²SCAN+rVV10, PBEsol, RPBE) (2 atoms): 84 s on 16 vCPUs (Intel Xeon).", "r²SCAN single point in VASP, with Bader's charges by critic2 (72 atoms): 104 s on 32 vCPUs (AMD EPYC).", "single points in VASP (r²SCAN, HSE06), 2 runs (70 to 72 atoms): 431 to 626 s each on 32 vCPUs (AMD EPYC, Intel Xeon).", "single points of a free atom or molecule in VASP, in several spin states (r²SCAN, HSE06) (2 atoms): 66 s on 16 vCPUs (Intel Xeon)."]}